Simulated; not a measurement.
{"film": "amorphous InGaZnO₄ of low density (5.24 g/cm³)", "defect": "one added H", "series": "Added H atoms in amorphous InGaZnO₄ of low density (5.24 g/cm³), from site to site", "method": "Plane-wave PAW DFT in our DFT code, at the one k-point (¼, ¼, ¼) and at the film's own fixed lattice. r²SCAN found the structures, with the middle of a smooth cutoff at 330 eV in the searches and then at 540 eV. HSE06, DD-PBE0 and HISS are single points at those structures, at 510 eV. DD-PBE0 has 1/ε∞ = 0.307 of exact exchange, by the film's calculated ε∞, and HISS is a double range-separated hybrid. An even number of electrons was relaxed without spin, and then tested for a lower magnetic state in r²SCAN, but in the hybrids only at saddles with a narrow gap. \"HSE06, relaxed\" is no single point, but has each structure converged again in HSE06. At each charge DFT relaxed starting structures about the site, and for a full shell that stayed there a learned potential proposed more. The lowest form at the site was taken, which needn't be the lowest in the cell. Where hops were searched, it then settled, step by step, into any lower minimum that it reaches with its electrons kept, either over less than 0.2 eV or, if that minimum is no hop away, by a way no higher than its lowest hop. Values are for the settled form unless they say otherwise. H was searched throughout one sphere, of radius 3.5 Å about an O, so its forms lie at different places. At +1 it's a hydroxyl. At −1 it was searched as H⁻ on metal, and separately as a hydroxyl beside two electrons that metals trap within 4.2 Å of the H, and a level takes the lower of those in each method unless it says otherwise. That second search mostly began by drawing two metals together as the O between them made way. It had no learned potential, hops or settling, so how fast its form arises is unknown, and charge 0 wasn't started from it. A hop moves an O or H by over 1.5 Å to another site, or changes what an H is bonded to. It keeps any trapped electrons at every minimum and saddle on its way, and in r²SCAN has a barrier back of at least 0.15 eV. Its barrier is r²SCAN's highest saddle over the start, with no zero-point energy or correction for images. Where it has several, those within 0.1 eV of that one were tested too, and some lower ones, as where its prefactor is large. Its rate adds the waiting time over any of them that lengthens the wait by a quarter or more in some method. An untested one may still be the slowest. A rate is along that one way, and counts no time in any minimum but the start. A hop's end may fall further. A single hop may be undone, so these aren't the activation energies of diffusion. Climbing-image nudged elastic bands (NEBs) ran towards the likeliest neighbouring minima. A saddle was sought at each hump, and any that converged was relaxed down both sides, until saddles, or NEBs with no hump, joined the two ends, or a few rounds had run. The lowest hops found are given, with each sort of end in turn. Rates are from harmonic transition-state theory with quantum modes and no thermal expansion, times Skodje and Truhlar's tunnelling factor for a parabolic barrier. A prefactor is one saddle's rate divided by exp(−barrier/kT), so it includes the zero-point energy, which the barrier leaves out. Every method's rate has r²SCAN's prefactor, in which any other mode within 15 cm⁻¹ of zero counts as 15. The modes are the whole cell's, at the lower cutoff. Structures and charges are r²SCAN's. In, Ga and Zn count as bonded to O within 2.65, 2.35 and 2.5 Å, and to H within 2.45, 2.2 and 2.25. A bond to O is broken or made if it passes that by 0.15 Å on both sides. Coordinates are in Å from the O, the vacant site, the H or the middle of two H.", "film's_making": "The film is modelled by 8 cubic, periodic and stoichiometric cells of 168 atoms, with no surface and no hydrogen of their own. A learned potential cooled each from a melt, at 10 K/ps from 1,900 to 700 K, in a swollen box that it then released, which left it less dense, with wider voids. r²SCAN relaxed the cells to zero pressure, though a cube keeps a shear stress of about 1 GPa, and aged them: it put a vacancy (neutral, and +2) or a proton at each O, or a hydride beside each metal atom, relaxed, undid that and relaxed again, and kept any form that was over 0.04 eV lower with no O–O or metal–metal bond. A wider search can still find lower ones. A sputtered or ALD film isn't made so, and its structure may differ.", "known_errors": "At 34 sites r²SCAN's search was repeated with twice the effort and another seed. Of their 50 lowest barriers, 37 stayed within 0.05 eV. The rest moved by a median of 24%, and three several-fold, mostly as the defect began in another form. At the full cutoff and with opposite finite differences, 12 hops' r²SCAN prefactors moved by 0.08 of a decade (root mean square; 20%), but the harmonic approximation itself wasn't tested. Converged again in cells eight times as large, in r²SCAN at the lower cutoff, 61 barriers moved by 0.10 eV (root mean square; 12% of their mean), and most where the defect rearranges the film widely. Nine more had saddles whose filled level lay over r²SCAN's conduction edge or within 0.3 eV of it, and at least four of those ionised. Even with their electrons kept at the defect, the nine fell by 25% on average (17% in HSE06 at those structures), and two by over 75%. At the same structures, 31 r²SCAN barriers differed in VASP by 0.05 eV (root mean square; 6%). Against the RPA at the same structures, 36 barriers of defects with H were on average 12% lower in r²SCAN, and 7 to 8% in HSE06 and DD-PBE0, while HISS's scattered by 12%. For 24 of bare vacancies, the root mean square difference was 5% in HSE06 and DD-PBE0, 10% in r²SCAN and 14% in HISS. ", "lab_check": "We found no measurement of single hops in a film, or of H⁻'s, so only H⁺'s long-range diffusion was tested. For H⁺ in crystalline In₂O₃, HSE06's diffusivity at 450 °C was 6 times the measured one, within our bar of 30 times, but its activation energy was 44% (0.21 eV) too high, which misses our bar of 25%. In amorphous InGaZnO₄, HSE06's diffusivity (a geometric mean of eight cells) was off from four measured ones by a factor of 12 (from the logarithms' root mean square), within the bar of 30, being about 12 times too low at 100 °C and 19 times too high at 400. Its activation energy was 54% (0.44 eV) over the slope through those four, which misses the bar of 25%, and the other methods' were 46 to 68% over. The search was widened after the first comparison, in which HSE06 had a factor of 14 and 61%. The four are from one study, by way of a later paper's figure, of films rich in H whose ratio we took to be 1:1:1, and don't lie on one line: deuterium's slope up to 200 °C is 0.89 eV, and H's from 300 °C is 1.29. In crystalline ZnO, where we set no bar as measured slopes disagree, HSE06's diffusivity at 300 °C was about 85 times two measured ones, which traps may lower. Models of films' anneals and transistors' drift that were built on like calculations have missed their tests against measurements.", "cell": {"atoms": "In24 Ga24 Zn24 O96", "side_Å": 13.47, "film's_density_g/cm³": 5.24}, "site": "cell 3, site 144, an O that was chosen at random, apart from its cell's others", "charges": [{"charge": "+1", "start": {"hydrogen_is": "a hydroxyl", "hydrogen": [{"nearest_O_Å": 1.005, "next_O_Å": 1.68, "between_those_O_Å": 2.68, "nearest_O's_metals": "Ga at 1.88 Å (4 O), Zn at 1.93 Å (4 O)", "Bader_charge_e": 0.64}]}, "search": "26 relaxations at neighbouring places, 48 NEBs and 54 saddles", "hops": [{"hop": "the proton moves to another O", "saddles_on_the_way": 2, "at_the_highest": "a rearrangement on the way", "H_moves_Å": [1.33], "film's_change": {"furthest_move": "Zn by 1.50 Å", "move_over_0.5_Å": "2 Zn and 1 In", "bonds_broken": "3 Zn–O", "bonds_made": "2 Zn–O"}, "saddle": {"its_unstable_mode_moves_most": "Zn", "hydrogen": [{"nearest_O_Å": 0.995, "next_O_Å": 1.72, "between_those_O_Å": 2.56, "nearest_O's_metals": "Zn at 1.95 Å (3 O), In at 2.24 Å (6 O), In at 2.27 Å (5 O)", "Bader_charge_e": 0.63}], "atoms_within_3.5_Å_of_the_moving_H_xyz": "H 0.00 0.00 0.00; O 0.02 0.89 -0.45; O -1.08 -1.31 0.29; Zn -1.63 0.57 -1.44; Zn -0.87 -1.53 2.15; In -0.72 2.65 0.72; In 1.70 2.00 -1.48; Ga -1.23 -2.73 -0.84; O -0.46 1.64 2.66; O 3.08 0.88 -0.44; In 0.87 -1.16 -2.93; O -1.15 -0.34 -3.09; O -2.67 1.81 1.23", "imaginary_wavenumber_cm⁻¹": 87}, "end": {"hydrogen_is": "a hydroxyl", "hydrogen": [{"nearest_O_Å": 0.967, "next_O_Å": 2.41, "between_those_O_Å": 2.78, "nearest_O's_metals": "Zn at 2.03 Å (4 O), In at 2.24 Å (6 O), In at 2.28 Å (5 O)", "Bader_charge_e": 0.58}]}, "end_over_the_start_eV": {"r²SCAN": 0.11, "HSE06": 0.15, "DD-PBE0": 0.15, "HISS": 0.12, "HSE06, relaxed": 0.14}, "barrier_eV": {"r²SCAN": 0.34, "HSE06": 0.35, "DD-PBE0": 0.37, "HISS": 0.36, "HSE06, relaxed": 0.35}, "barrier's_range_across_methods": {"eV": 0.03, "percent_of_their_mean": 8}, "zero-point_change_eV": 0.0, "rates": {"100 °C": {"prefactor_THz": 1.9, "log10_of_the_rate_per_second": {"r²SCAN": 7.7, "HSE06": 7.5, "DD-PBE0": 7.3, "HISS": 7.4, "HSE06, relaxed": 7.5}, "range_in_decades": 0.4, "H's_rate_over_D's": 1.0}, "250 °C": {"prefactor_THz": 1.9, "log10_of_the_rate_per_second": {"r²SCAN": 9.0, "HSE06": 8.9, "DD-PBE0": 8.8, "HISS": 8.8, "HSE06, relaxed": 8.9}, "range_in_decades": 0.3, "H's_rate_over_D's": 1.0}, "400 °C": {"prefactor_THz": 2.0, "log10_of_the_rate_per_second": {"r²SCAN": 9.8, "HSE06": 9.7, "DD-PBE0": 9.6, "HISS": 9.6, "HSE06, relaxed": 9.7}, "range_in_decades": 0.2, "H's_rate_over_D's": 1.0}}}, {"hop": "the proton moves to another O", "saddles_on_the_way": 5, "H_moves_Å": [1.28], "film's_change": {"furthest_move": "O by 1.51 Å", "move_over_0.5_Å": "3 O, 2 Zn and 1 In", "bonds_broken": "1 In–O and 3 Zn–O", "bonds_made": "2 Zn–O"}, "saddle": {"its_unstable_mode_moves_most": "H", "hydrogen": [{"nearest_O_Å": 1.006, "next_O_Å": 1.64, "between_those_O_Å": 2.5, "nearest_O's_metals": "Ga at 1.89 Å (4 O), In at 2.10 Å (5 O)", "Bader_charge_e": 0.61}], "atoms_within_3.5_Å_of_the_moving_H_xyz": "H 0.00 0.00 0.00; O 0.46 -0.57 -0.70; O -1.49 0.25 0.63; Ga -1.13 -1.57 -0.91; Zn -1.60 1.70 -0.66; Zn -0.85 0.43 2.36; In 0.96 0.56 -2.39; O -0.10 2.81 -0.20; O -1.13 -2.63 0.54; O -1.09 1.10 -2.59; O -2.76 -1.05 -1.70; O 2.93 -0.18 -1.75; O 0.85 0.32 3.38", "imaginary_wavenumber_cm⁻¹": 82}, "end": {"hydrogen_is": "a hydroxyl", "hydrogen": [{"nearest_O_Å": 0.977, "next_O_Å": 2.24, "between_those_O_Å": 3.06, "nearest_O's_metals": "Ga at 1.92 Å (4 O), In at 2.13 Å (5 O)", "Bader_charge_e": 0.59}]}, "end_over_the_start_eV": {"r²SCAN": 0.43, "HSE06": 0.5, "DD-PBE0": 0.56, "HISS": 0.61, "HSE06, relaxed": 0.49}, "barrier_eV": {"r²SCAN": 0.7, "HSE06": 0.78, "DD-PBE0": 0.84, "HISS": 0.92, "HSE06, relaxed": 0.77}, "barrier's_range_across_methods": {"eV": 0.22, "percent_of_their_mean": 27}, "zero-point_change_eV": -0.03, "other_saddles_that_slow_it": [{"over_r²SCAN's_highest_eV": {"r²SCAN": -0.06, "HSE06": -0.02, "DD-PBE0": 0.0, "HISS": 0.05}, "imaginary_wavenumber_cm⁻¹": 50, "zero-point_change_eV": -0.04, "prefactor_THz": {"100 °C": 14.0, "250 °C": 13.0, "400 °C": 13.0}}], "rates": {"100 °C": {"prefactor_THz": 6.1, "log10_of_the_rate_per_second": {"r²SCAN": 3.3, "HSE06": 2.1, "DD-PBE0": 1.2, "HISS": -0.1, "HSE06, relaxed": 2.3}, "range_in_decades": 3.4, "H's_rate_over_D's": 1.0}, "250 °C": {"prefactor_THz": 5.3, "log10_of_the_rate_per_second": {"r²SCAN": 6.0, "HSE06": 5.1, "DD-PBE0": 4.4, "HISS": 3.5, "HSE06, relaxed": 5.2}, "range_in_decades": 2.4, "H's_rate_over_D's": 1.0}, "400 °C": {"prefactor_THz": 5.0, "log10_of_the_rate_per_second": {"r²SCAN": 7.4, "HSE06": 6.7, "DD-PBE0": 6.2, "HISS": 5.6, "HSE06, relaxed": 6.9}, "range_in_decades": 1.9, "H's_rate_over_D's": 1.0}}, "notes": ["Its rates, and H's over D's (in r²SCAN), count the other saddle given too, while the barrier and the prefactor beside them are those of r²SCAN's highest alone. A height over it is from single points at both saddles, as the search left them, with spin tested only at a narrow gap. Relaxed HSE06 takes HSE06's."]}, {"hop": "the proton moves to another O", "saddles_on_the_way": 3, "at_the_highest": "a rearrangement on the way", "H_moves_Å": [4.0], "film's_change": {"furthest_move": "Zn by 1.37 Å", "move_over_0.5_Å": "4 Zn, 6 O and 1 In", "bonds_broken": "1 In–O, 1 Ga–O and 7 Zn–O", "bonds_made": "4 Zn–O"}, "saddle": {"its_unstable_mode_moves_most": "Zn", "hydrogen": [{"nearest_O_Å": 1.04, "next_O_Å": 1.54, "between_those_O_Å": 2.58, "nearest_O's_metals": "Ga at 1.87 Å (4 O), Zn at 1.88 Å (4 O)", "Bader_charge_e": 0.61}], "moving_O's_metals": "Ga at 1.80 Å (4 O), Zn at 1.87 Å (4 O)", "atoms_within_3.5_Å_of_the_moving_O_xyz": "O 0.00 0.00 0.00; H -0.40 -0.92 1.17; Ga 0.27 -1.10 -1.40; Zn 0.89 0.95 1.34; O -0.65 -1.54 1.97; O 0.30 -2.79 -0.75; O -0.55 1.09 2.76; O -1.21 -1.03 -2.65; O 1.80 -1.12 -2.39; Zn -0.69 -3.08 0.87; O 1.51 2.52 -1.48; O 2.42 0.14 2.35; Zn -0.01 2.31 -2.54; Ga -1.64 -0.36 3.02; O -1.13 3.26 0.55", "imaginary_wavenumber_cm⁻¹": 36}, "end": {"hydrogen_is": "a hydroxyl", "hydrogen": [{"nearest_O_Å": 0.972, "next_O_Å": 2.27, "between_those_O_Å": 3.22, "nearest_O's_metals": "Ga at 1.92 Å (4 O), Zn at 1.94 Å (4 O)", "Bader_charge_e": 0.59}]}, "end_over_the_start_eV": {"r²SCAN": 0.5, "HSE06": 0.6, "DD-PBE0": 0.65, "HISS": 0.64, "HSE06, relaxed": 0.57}, "barrier_eV": {"r²SCAN": 1.14, "HSE06": 1.24, "DD-PBE0": 1.26, "HISS": 1.24}, "barrier's_range_across_methods": {"eV": 0.12, "percent_of_their_mean": 10}, "zero-point_change_eV": -0.01, "rates": {"100 °C": {"prefactor_THz": 15.0, "log10_of_the_rate_per_second": {"r²SCAN": -2.2, "HSE06": -3.5, "DD-PBE0": -3.8, "HISS": -3.5}, "range_in_decades": 1.6, "H's_rate_over_D's": 1.1}, "250 °C": {"prefactor_THz": 14.0, "log10_of_the_rate_per_second": {"r²SCAN": 2.2, "HSE06": 1.2, "DD-PBE0": 1.0, "HISS": 1.3}, "range_in_decades": 1.2, "H's_rate_over_D's": 1.1}, "400 °C": {"prefactor_THz": 14.0, "log10_of_the_rate_per_second": {"r²SCAN": 4.6, "HSE06": 3.9, "DD-PBE0": 3.7, "HISS": 3.9}, "range_in_decades": 0.9, "H's_rate_over_D's": 1.1}}, "notes": ["At the saddle, a run in relaxed HSE06 failed."]}], "notes": ["It also shifts to and from a neighbouring place, over less than 0.2 eV and with too low a barrier back to count as a hop."]}, {"charge": "−1", "start": {"hydrogen_is": "H on metal", "hydrogen": [{"nearest_O_Å": 2.835, "its_metals": "In at 1.73 Å (4 O)", "Bader_charge_e": -0.33}]}, "search": "22 relaxations at neighbouring places, 21 NEBs and 19 saddles", "hops": [{"hop": "from H on metal to a hydroxyl", "saddles_on_the_way": 1, "H_moves_Å": [1.99], "film's_change": {"furthest_move": "Zn by 0.55 Å", "move_over_0.5_Å": "1 Zn and 1 O", "bonds_broken": "1 In–O and 1 Zn–O", "bonds_made": "1 Zn–O"}, "saddle": {"its_unstable_mode_moves_most": "H", "hydrogen": [{"nearest_O_Å": 1.459, "its_metals": "In at 1.92 Å (3 O)", "Bader_charge_e": 0.08}], "atoms_within_3.5_Å_of_the_moving_H_xyz": "H 0.00 0.00 0.00; O 0.19 -1.30 0.64; In -0.21 1.89 -0.20; Ga 0.38 -0.69 2.34; O -0.44 1.01 2.41; Ga 0.84 -2.71 -0.35; O 0.81 2.23 -2.10; O -0.27 -2.86 -1.79; O 3.34 0.60 -0.29; O 2.02 0.06 2.76; Zn 2.59 1.32 -1.90; O 2.42 -2.18 -1.22", "imaginary_wavenumber_cm⁻¹": 960}, "end": {"hydrogen_is": "a hydroxyl", "hydrogen": [{"nearest_O_Å": 0.982, "next_O_Å": 2.8, "between_those_O_Å": 2.86, "nearest_O's_metals": "Ga at 1.88 Å (4 O), Ga at 1.91 Å (4 O)", "Bader_charge_e": 0.57}], "trapped_electrons": {"of_the_highest_filled_level": "In with 3 O has 35% (and gains 0.97 e)"}}, "end_over_the_start_eV": {"r²SCAN": -0.19, "HSE06": -0.23, "DD-PBE0": -0.17, "HISS": -0.05, "HSE06, relaxed": -0.23}, "barrier_eV": {"r²SCAN": 0.45, "HSE06": 0.49, "DD-PBE0": 0.56, "HISS": 0.7, "HSE06, relaxed": 0.49}, "barrier's_range_across_methods": {"eV": 0.25, "percent_of_their_mean": 46}, "zero-point_change_eV": -0.07, "rates": {"100 °C": {"prefactor_THz": 32.0, "log10_of_the_rate_per_second": {"r²SCAN": 7.4, "HSE06": 6.8, "DD-PBE0": 5.9, "HISS": 4.0, "HSE06, relaxed": 6.8}, "range_in_decades": 3.4, "H's_rate_over_D's": 2.5}, "250 °C": {"prefactor_THz": 14.0, "log10_of_the_rate_per_second": {"r²SCAN": 8.8, "HSE06": 8.4, "DD-PBE0": 7.7, "HISS": 6.4, "HSE06, relaxed": 8.4}, "range_in_decades": 2.4, "H's_rate_over_D's": 1.9}, "400 °C": {"prefactor_THz": 10.0, "log10_of_the_rate_per_second": {"r²SCAN": 9.6, "HSE06": 9.3, "DD-PBE0": 8.8, "HISS": 7.8, "HSE06, relaxed": 9.3}, "range_in_decades": 1.9, "H's_rate_over_D's": 1.7}}, "notes": ["At the end, in r²SCAN, the highest filled level lies over the conduction edge or within 0.3 eV of it, so in a larger cell the band may take its electrons."]}, {"hop": "H moves among the metals, but ends on the same ones", "saddles_on_the_way": 1, "H_moves_Å": [2.74], "film's_change": {"furthest_move": "In by 1.69 Å", "move_over_0.5_Å": "2 In and 2 O", "bonds_broken": "2 In–O", "bonds_made": "2 In–O"}, "saddle": {"its_unstable_mode_moves_most": "H", "hydrogen": [{"nearest_O_Å": 2.691, "its_metals": "In at 1.76 Å (3 O)", "Bader_charge_e": -0.35}], "atoms_within_3.5_Å_of_the_moving_H_xyz": "H 0.00 0.00 0.00; In 1.28 0.69 0.99; Zn -1.85 1.17 1.20; O -0.24 1.33 2.33; O -0.63 -0.20 -2.63; Ga -2.17 -0.24 -1.70; O -2.09 -1.77 -0.77; O -2.53 1.17 -0.58; O 2.85 -0.02 -0.10; Ga 2.41 -0.75 -1.75; O 1.32 -2.22 -2.03", "imaginary_wavenumber_cm⁻¹": 67}, "end": {"hydrogen_is": "H on metal", "hydrogen": [{"nearest_O_Å": 2.519, "its_metals": "In at 1.73 Å (4 O)", "Bader_charge_e": -0.34}]}, "end_over_the_start_eV": {"r²SCAN": 0.35, "HSE06": 0.3, "DD-PBE0": 0.26, "HISS": 0.25}, "barrier_eV": {"r²SCAN": 0.55, "HSE06": 0.47, "DD-PBE0": 0.43, "HISS": 0.39, "HSE06, relaxed": 0.47}, "barrier's_range_across_methods": {"eV": 0.16, "percent_of_their_mean": 34}, "zero-point_change_eV": 0.03, "rates": {"100 °C": {"prefactor_THz": 1.4, "log10_of_the_rate_per_second": {"r²SCAN": 4.7, "HSE06": 5.9, "DD-PBE0": 6.4, "HISS": 6.9, "HSE06, relaxed": 5.7}, "range_in_decades": 2.1, "H's_rate_over_D's": 1.1}, "250 °C": {"prefactor_THz": 1.7, "log10_of_the_rate_per_second": {"r²SCAN": 7.0, "HSE06": 7.7, "DD-PBE0": 8.1, "HISS": 8.5, "HSE06, relaxed": 7.7}, "range_in_decades": 1.5, "H's_rate_over_D's": 1.0}, "400 °C": {"prefactor_THz": 1.8, "log10_of_the_rate_per_second": {"r²SCAN": 8.2, "HSE06": 8.8, "DD-PBE0": 9.1, "HISS": 9.3, "HSE06, relaxed": 8.7}, "range_in_decades": 1.2, "H's_rate_over_D's": 1.0}}, "notes": ["At the end, relaxing in HSE06 led to another structure, with a move of 0.6 Å, so that has no value."]}]}], "note_on_the_runs": "A run of rough relaxations has up to four, with the time of all and the steps of the longest.", "run_times": ["rough r²SCAN relaxations of a search, in our DFT code, 15 runs (169 atoms): 133 to 526 s each on 8 vCPUs (AMD EPYC, Intel Xeon).", "rough r²SCAN bands, with their saddles and descents, in our DFT code, 69 runs (169 atoms): 133 to 2,623 s each on 8 vCPUs (AMD EPYC, Intel Xeon).", "r²SCAN saddle search and single point, in our DFT code, 5 runs (169 atoms): 236 to 390 s each on 8 vCPUs (AMD EPYC, Intel Xeon).", "single points in HSE06, DD-PBE0, HISS, with the search for lower states, in our DFT code, 9 runs (169 atoms): 42 to 75 s each on one H200.", "HSE06 saddle search and single point, in our DFT code (169 atoms): 37 s on one H100.", "r²SCAN relaxation and single point, in our DFT code, 5 runs (169 atoms): 199 to 270 s each on 8 vCPUs (AMD EPYC).", "HSE06 relaxation and single point, in our DFT code, 5 runs (169 atoms): 29 to 36 s each on one H200.", "the whole cell's rough r²SCAN force constants, by finite differences, in our DFT code, 7 runs (169 atoms): 179 to 218 s each on one H200.", "HSE06 saddle search and single point, in our DFT code, 3 runs (169 atoms): 34 to 42 s each on one H200.", "single points in HSE06, DD-PBE0, HISS, with the search for lower states, in our DFT code (169 atoms): 55 s on one H100.", "the whole cell's rough r²SCAN force constants, by finite differences, in our DFT code (169 atoms): 188 s on one H100.", "single points in r²SCAN, HSE06, DD-PBE0, HISS, with the search for lower states, in our DFT code, 2 runs (169 atoms): 42 to 60 s each on one H100."]}